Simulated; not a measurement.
{"formula": "Ba2YSbO6", "space_group": "Fm-3m", "property": "refractive index and optical absorption", "method": {"name": "r²SCAN by independent particles, moved to HSE06's gap, without excitons, local fields, phonons or spin–orbit coupling", "program": "dft", "known_error": "In our tests on 54 crystals with direct gaps over 1.2 eV, it missed the refractive index measured below the gap by 3% on average, while Abbe numbers were about a quarter too high, and absorption near the edge was often only half the measured."}, "notes": ["If p, d or f levels of Sb form a band edge, spin–orbit coupling mixes them, which can brighten a weak or forbidden transition, though not one that parity forbids.", "The remaining notes are on the crystal's structure and ground state.", "The gap in r²SCAN is typically 20 to 30% too narrow, by our tests."], "structure": {"cell": {"a": 8.434}, "sites": [["Ba", "8c", 0.25, 0.25, 0.25], ["Y", "4a", 0, 0, 0], ["Sb", "4b", 0.5, 0.5, 0.5], ["O", "24e", 0.2639, 0, 0]], "relaxed_in": "r²SCAN", "starting_structure": "a guess, made by putting other elements into a known structure and scaling its cell"}, "values": {"refractive_index_at_long_wavelengths": 1.93, "electronic_permittivity": 3.72, "refractive_index_at_589_nm": 1.96, "abbe_number": 46, "onset_of_direct_absorption_at_1_per_μm_eV": 6.29, "onset_above_band_gap_eV": 0.56, "onset_of_direct_absorption_at_10_per_μm_eV": 6.76, "direct_absorption_at_589_nm_per_μm": 0, "efficiency_of_an_ideal_solar_cell_0.5_μm_thick_by_direct_absorption_percent": 0.0}, "ground_state": {"method": "r²SCAN", "program": "dft", "energy_above_hull_meV_per_atom": 0, "magnetic_order": "none"}, "notes_on_the_results": {"notes": ["Every transition is moved up by 0.97 eV, which makes the least direct gap 5.73 eV, as in HSE06. That is also its band gap.", "The transition across r²SCAN's least direct gap, at Γ, is forbidden or nearly so: its Kane energy 2|p|²/m is under 0.01 eV. The first transition at that point whose mean Kane energy is 1 eV or more lies 0.56 eV higher.", "Direct absorption that is under 1 per μm, but can still matter in a thick piece, begins at the least direct gap of 5.73 eV.", "Up to 13 eV, the mean ε₂, smoothed by 0.1 eV, has peaks of 6.6 at 7.8 eV and 5.0 at 10.1 eV.", "The onsets share the error of HSE06's gap. In our tests on crystals other than halides to which it gave 4 to 6 eV, HSE06 missed 14 measured band gaps by 0.4 eV on average, nearly always too narrow, and 28 edges of absorption by as much, either way.", "The remaining notes are on the crystal's structure and ground state.", "The crystal's relaxation began in space group R-3 with 10 atoms in the primitive cell, and ended within 0.03 Å of the higher symmetry of space group Fm-3m."]}, "run_times": {"this_property": ["HSE06 single point with band energies (10 atoms, 50 k-points, bands at 3 k-points): 12 s on 16 vCPUs (AMD EPYC).", "r²SCAN single point with independent-particle optics (10 atoms, 5×5×5 k-mesh, 88 bands, k·p interpolation between the k-points): 46 s on 4 vCPUs (Intel Xeon).", "r²SCAN single point with independent-particle optics (10 atoms, 5×5×5 k-mesh, 1 k-point for the optics, 36 empty bands): 13 s on 4 vCPUs (Intel Xeon).", "Together these used 7.1 vCPU-minutes."]}}